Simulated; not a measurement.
{"formula": "Cu2HgSnTe4", "space_group": "I-42m", "property": "optical response and colour of a metal", "method": {"name": "r²SCAN+rVV10", "program": "dft", "known_error": "In our tests on 21 metals, its reflectance near 633 nm missed the measured one by 4 percentage points in the median, but by 19 to 28 in copper, TiN and AuAl₂, and in an earlier test by 38 in VN."}, "notes": ["The spectrum is that of independent particles, without local fields or spin–orbit coupling. The free electrons' damping isn't calculated, but taken as 0.1 eV. The transitions between bands are smeared by 0.1 eV, and their lifetimes, which would smooth peaks and dips, are left out.", "A reflectance is a flat surface's at normal incidence, and the colour is that of its mirror reflection in daylight. They and ε are means over polarisations. The film is free-standing and has that mean ε, and the sunlight is AM1.5G. The sphere is far smaller than the wavelength, and a value for a range is a mean over photon energy. The dip is the lowest clear local minimum from 390 to 750 nm, and its place is only rough.", "r²SCAN+rVV10 puts the filled d bands of Cu too high, so any transitions from them begin too low, in a true metal by some tenths of an eV.", "The remaining notes are on the crystal's structure and ground state.", "r²SCAN+rVV10 puts Cu's and Ag's filled d levels too high, so such a compound's gap is typically 0.6 to 1.1 eV too narrow, and can close."], "caution": "Some of these results are doubtful; see the notes after them.", "structure": {"cell": {"a": 6.222, "c": 12.291}, "sites": [["Cu", "4d", 0, 0.5, 0.25], ["Hg", "2a", 0, 0, 0], ["Sn", "2b", 0, 0, 0.5], ["Te", "8i", 0.2476, 0.2476, 0.3574]], "relaxed_in": "r²SCAN+rVV10", "starting_structure": "a calculated one from the Materials Project"}, "values": {"unscreened_plasma_energy_of_free_electrons_eV": null, "polarisation_of_plasmon_and_onset": "none, as they are those of the mean ε", "lowest_plasmon_eV": null, "interband_onset_eV": null, "reflectance_percent": {"450 nm": 34, "550 nm": 33, "633 nm": 34, "650 nm": 34}, "permittivity_at_633_nm": {"ε1": 9.1, "ε2": 8.2}, "dip_in_reflectance": {"wavelength_nm": 550, "reflectance_percent": 33}, "interband_ε2": {"0.5 eV": 4.5, "0.75 eV": 5.5, "1 eV": 7.7, "1.25 eV": 14, "1.5 eV": 9.8, "2 eV": 8.2, "3 eV": 12, "5 eV": 8.0}, "colour_CIELAB": {"L*": 65, "a*": 1, "b*": -2, "C*": 2}, "sunlight_absorbed_by_an_opaque_piece_percent": 63, "daylight_through_a_10_nm_film_percent": 44, "width_of_hyperbolic_range_eV": 0.0, "absorption_of_a_small_sphere_in_water_um2_per_um3": {"400 to 700 nm": 9.9, "700 to 1350 nm": 4.5}, "mean_interband_ε2_from_800_to_2500_nm": 8.6}, "ground_state": {"method": "r²SCAN+rVV10", "program": "dft", "energy_above_hull_meV_per_atom": 2, "magnetic_order": "none"}, "notes_on_the_results": {"notes": ["In this method it is a semimetal, whose few free carriers depend on how the Fermi level is smeared. Their plasma energy comes out about 0.4 eV, which is too rough to count as a value, and the plasmon gets none either.", "Up to 8 eV, the mean ε₂ of the transitions between bands has local peaks of 14 at 1.3 eV, 12 at 3.0 eV and 12 at 4.6 eV. It is already over 1 at 0.3 eV, the lowest energy that is looked at, so no onset is given.", "The absorption of a small sphere of it in water has no strong, clear peak between 0.5 and 5 eV, but rises to 61 μm² per μm³ by 5 eV. The sphere's plasmon needs ε₁ near −3.5 and a small ε₂.", "From 5.09 eV to 5.47 eV, ε₁ is negative for one polarisation and positive for another, and that is the widest of several such stretches. But to count as hyperbolic it has to be larger in size than ε₂ in both, and no such range is 0.05 eV wide. Within that stretch it comes nearest at 5.32 eV, where ε is −0.66 + 7.1i across c and 1.2 + 7.5i along c."]}, "run_times": {"this_property": ["r²SCAN+rVV10 single point with independent-particle optics (8 atoms, 245 k-points, 65 empty bands): 71 min on 4 vCPUs (AMD EPYC)."]}}